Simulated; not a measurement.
{"formula": "Sc5Te", "space_group": "P4/mmm", "property": "a calculation that gave no result", "of": {"calculation": "the spins' linear response", "settings": {"transition": "Curie", "functional": "r2SCAN"}}, "method": {"name": "the spins' linear response, for the crystal as relaxed in r²SCAN", "program": "dft"}, "caution": "The crystal's structure or ground state is in some doubt; see the notes after the results.", "structure": {"cell": {"a": 3.795, "c": 10.02}, "sites": [["Sc", "1a", 0, 0, 0], ["Sc", "2g", 0, 0, 0.3441], ["Sc", "2h", 0.5, 0.5, 0.1678], ["Te", "1d", 0.5, 0.5, 0.5]], "relaxed_in": "r²SCAN", "starting_structure": "a calculated one from the Alexandria database"}, "ground_state": {"method": "r²SCAN", "program": "dft", "energy_above_hull_meV_per_atom": 87, "magnetic_order": "ferrimagnetic", "kind_of_order_is_decided_in_this_method": false}, "notes_on_the_results": {"notes": ["The calculation in r²SCAN gave no ordering temperature. The response couldn't be completed, as happens where a moment dies on the finer mesh or the state is unstable, so there are no values.", "The remaining notes are on the crystal's structure and ground state.", "The magnetic order is undecided, since the lowest states are too close to rank with confidence. DFT often gives a metal weak moments that the real one lacks, so this one's may not be real.", "In its magnetic order, a distortion strains the crystal by up to 0.3% and shifts atoms by up to 0.07 Å, which is averaged out in the structure that is given."]}, "run_times": {"this_calculation": ["r²SCAN single point (12 atoms, 60 k-points, spin-polarised, light settings): 24 s on 4 vCPUs (AMD EPYC).", "r²SCAN single point with exchange couplings, stopped by an error (12 atoms, 416 k-points, spin-polarised): 72 min on 16 vCPUs (AMD EPYC).", "Together these used 19 vCPU-hours."]}}